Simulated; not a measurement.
{"formula": "CuGa3As2Se2", "space_group": "P-4m2", "property": "point defect", "of": {"defect": "Cu vacancy"}, "method": {"name": "HSE06 supercell at one k-point, with the atoms held where r²SCAN left them after a search in PBEsol, and corrected for its size", "program": "VASP 6.6.1, with our DFT code for the band gap and the permittivities, and pydefect 0.10.1 for the correction", "known_error": "This sort of defect wasn't checked systematically, but donors' levels deeper than 0.1 eV were 0.3 eV from measured ones on average, and anion vacancies' 0.5 eV."}, "notes": ["A shallow level's depth isn't the hybrid's own, since the model takes its mass and permittivity from the study in r²SCAN.", "The remaining notes are on the crystal's structure and ground state.", "r²SCAN puts Cu's and Ag's filled d levels too high, so such a compound's gap is typically 0.6 to 1.1 eV too narrow, and can close."], "caution": "Some of these results are doubtful; see the notes after them.", "values": {"host_band_gap_eV": 0.97, "stable_charges": [0, -1], "transition_levels": [{"charges": "0/-1", "above_valence_band_eV": 0.05, "below_conduction_band_eV": 0.92, "kind": "shallow acceptor"}]}, "structure": {"cell": {"a": 3.976, "c": 11.282}, "sites": [["Cu", "1a", 0, 0, 0], ["Ga", "1d", 0, 0, 0.5], ["Ga", "2f", 0.5, 0.5, 0.2484], ["As", "2g", 0, 0.5, 0.3737], ["Se", "2g", 0, 0.5, 0.8801]], "relaxed_in": "r²SCAN", "starting_structure": "a calculated one, made by putting other elements into a structure from the Materials Project or the Crystallography Open Database and relaxing it with the learned potential PET-OMat"}, "ground_state": {"method": "r²SCAN", "program": "our DFT code", "energy_above_hull_meV_per_atom": 9, "magnetic_order": "none"}, "notes_on_the_results": {"notes": ["Charges from +1 to −1 were calculated, in a supercell of 64 atoms whose images lie 11.2 Å apart. There, at one mean-value k-point, away from Γ, VASP relaxed six defect structures with PBEsol, and then, with r²SCAN, the best at each charge that the defect held. A relaxation stops, often at its first step in the second functional, once it is predicted to gain under 4 meV more in the first or 8 meV in the second, and that gain is counted. One that runs out of steps may have up to 50 meV left. The size correction (after Kumagai and Oba) uses a static permittivity of 11.5 to 12.3 by axis, from our DFT code's perturbation theory with r²SCAN. That functional gives this crystal a direct gap of only 0.30 eV, so the permittivity is a rough one, from a coarse k-mesh that avoids the points of high symmetry.", "VASP then ran HSE06 on two of the defect's structures and on the perfect cell, with the atoms held. Those are the states that were stable in r²SCAN or might become so, and the hybrid hasn't tested any other charge. The valence-band top is the perfect cell's highest level, moved by r²SCAN's step from its k-point to the true top, and the gap of 1.0 eV is HSE06's by our DFT code.", "As the Fermi level rises through the gap, the defect's charge goes from 0 to −1. (0/−1) is shallow: no deeper state of its hole was found, and a hydrogen-like model with a calculated band mass of 0.53 free-electron masses binds it by roughly 0.05 eV. No positive state was found to be stable in the gap.", "Counting from the valence-band top, the study from r²SCAN's energies, in the same gap, has (0/−1) shallow, about 0.05 eV from the valence-band top by a hydrogen-like model.", "At a charge of −1, its 4 nearest Se (at first 2.40 Å away) move about 0.05 Å inwards.", "In HSE06 some of the charge is in a band at a charge of 0, so that state is left out.", "These further numbers aren't settled. A state at a charge of 0 isn't counted, since some of the charge is in a band. If it is counted, then by HSE06's own states, at 0 and −1, (0/−1) lies 0.10 eV above the valence-band top. The energy of so spread a hole depends on the cell. At its one k-point, the perfect crystal's highest filled level lies 0.11 eV below the valence-band top, and the hole gains up to 0.09 eV by exchange with itself."]}, "run_times": {"this_property": ["Our DFT code, r²SCAN single point (8 atoms, 50 k-points): 9 s on 4 vCPUs (AMD EPYC).", "Our DFT code, HSE06 single point with band energies, 2 runs (8 atoms, 147 k-points): 71 s (bands at 2 k-points) and 2.4 min (bands at 5 k-points) on 16 vCPUs (AMD EPYC).", "Our DFT code, HSE06 single point (8 atoms, 147 k-points): 47 s on 16 vCPUs (AMD EPYC).", "Our DFT code, r²SCAN single point with band energies (8 atoms, 150 k-points, bands at 4 k-points): 14 s on 4 vCPUs (AMD EPYC).", "Our DFT code, r²SCAN DFPT permittivity and Born charges with their ground state (8 atoms, 50 k-points): 4.5 min on 4 vCPUs (AMD EPYC).", "Our DFT code, r²SCAN DFPT Γ-point phonons with their ground state (8 atoms, 50 k-points): 24 min on 4 vCPUs (AMD EPYC).", "pydefect, finite-size charge corrections, 6 runs: 2 s each on 4 vCPUs, summing to 12 s.", "Its runs, timed or not, include those on the perfect crystal, and the semilocal search for the defect's structures."]}}